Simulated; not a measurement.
{"formula": "RbAgZnSe2", "space_group": "Cmme", "property": "relaxed structure and formation energy", "method": {"name": "r²SCAN+rVV10", "program": "dft"}, "notes": ["A learned potential took the relaxation's first steps, and DFT finished it. No distortion of lower symmetry was looked for, except any that an order of spins or orbitals brings, so the crystal may be unstable against one.", "The hull is built from a list of measured and predicted phases of these elements, in the same method. Most of those were relaxed by a learned potential and then loosely by DFT, which in a few left the potential's cell as it was.", "In our tests the cohesive energies of 22 transition metals missed by 0.4 eV per atom on average, and a compound carries its elements' errors in proportion.", "The formation energy is relative to bcc Rb, fcc Ag, hcp Zn and trigonal Se.", "Our list of phases has no other structure of this formula, so none was compared.", "r²SCAN+rVV10 puts Cu's and Ag's filled d levels too high, so such a compound's gap is typically 0.6 to 1.1 eV too narrow, and can close."], "values": {"formation_energy_eV_per_atom": -0.82, "energy_above_hull_meV_per_atom": 28, "cohesive_energy_eV_per_atom": 3.04, "band_gap_eV": 1.97, "gap_is_direct": true, "least_direct_gap_eV": 1.97, "density_g_per_cm3": 5.13, "volume_Å3_per_atom": 26.96, "magnetic_order": "none", "dimensions_of_bonding": 3, "is_polar": false, "nearest_neighbours_Å": {"Ag–Se": 2.48, "Zn–Se": 2.49, "Rb–Se": 3.56}, "neighbours": {"Rb": "8 Se (2 at 3.56, 4 at 3.58 and 2 at 4.05 Å) and 2 Ag at 3.80 Å [distorted RbSe₈ cube]", "Ag": "2 Se at 2.48 Å (180° apart) and 2 Ag at 2.99 Å", "Zn": "4 Se at 2.49 Å and 2 Zn at 2.99 Å [ZnSe₄ tetrahedron, angles 105 to 117°]", "Se": "1 Ag at 2.48 Å, 2 Zn at 2.49 Å and 4 Rb (1 at 3.56, 2 at 3.58 and 1 at 4.05 Å)"}, "shortest_distances_of_other_pairs_Å": {"Ag–Zn": 3.59}, "lowest_mixture_of_other_formulas": [{"formula": "Rb2Zn3Se4", "space_group": "Ibam", "share_of_atoms": 0.6, "formation_energy_eV_per_atom": -1.075, "structure_is_by_analogy": true}, {"formula": "RbAg3Se2", "space_group": "C2/m", "share_of_atoms": 0.4, "formation_energy_eV_per_atom": -0.509, "structure_is_from": "the Materials Project"}], "energy_above_that_mixture_meV_per_atom": 28}, "structure": {"cell": {"a": 5.973, "b": 13.817, "c": 6.534}, "sites": [["Rb", "4g", 0, 0.25, 0.2438], ["Ag", "4c", 0, 0, 0], ["Zn", "4b", 0.25, 0, 0.5], ["Se", "8m", 0, 0.1093, 0.6998]], "relaxed_in": "r²SCAN+rVV10", "before_relaxation": {"source": "a calculated one from the Alexandria database", "space_group": "Cmme", "cell": {"a": 6.149, "b": 14.057, "c": 6.735}, "sites": [["Rb", "4g", 0, 0.25, 0.2558], ["Ag", "4c", 0, 0, 0], ["Zn", "4b", 0.25, 0, 0.5], ["Se", "8m", 0, 0.1058, 0.6997]]}}, "notes_on_the_results": {"notes": ["Through its 4 Se, Zn shares edges with 2 Zn. That count leaves out Rb and Ag.", "No moments survive from a start with parallel spins.", "The band gap is direct, at Γ."], "on_the_method": {"known_error": "On compounds with a large volume per atom in our tests, it missed measured formation enthalpies by 0.06 eV per atom and volumes by 1.7% on average. Its competing phases and elements may have used any of our builds. Put on one zero, their energies agreed within 0.13 meV per atom in nine of ten, but about one magnetic run in fifty ended in another state."}}, "run_times": {"relaxation_and_ground_state": ["The learned potential PET-MAD, first guess at the structure, which DFT may not use (10 atoms): 14 s on 4 vCPUs (Intel Xeon).", "r²SCAN+rVV10 single point, 2 runs (10 atoms): 14 s (36 k-points, spin-polarised) and 18 s (160 k-points) on 4 vCPUs (Intel Xeon).", "r²SCAN+rVV10 relaxation (10 atoms, 36 k-points, 6 steps): 20 s on 4 vCPUs (Intel Xeon).", "r²SCAN+rVV10 single point with band energies (10 atoms, 36 k-points, bands at 63 k-points): 5 s on 16 vCPUs (Intel Xeon).", "r²SCAN+rVV10 single point with band energies (10 atoms, 36 k-points, bands at 4 k-points): 8 s on 4 vCPUs (Intel Xeon).", "Together these used 6.3 vCPU-minutes."]}}